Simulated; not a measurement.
{"formula": "Sc2Fe2GeSiC", "space_group": "Cm", "property": "altermagnetism and spin splitting", "method": {"name": "r²SCAN", "program": "dft", "known_error": "Its classing of a given order agreed with a second analysis for all 137 antiferromagnets in our tests, so it is as sure as the calculated order and structure."}, "notes": ["These values belong to the calculated collinear order, which may well not be the real one, and another order would have others.", "The remaining notes are on the crystal's structure and ground state.", "r²SCAN puts the magnetic metals Cr, Fe and Co too low in energy beside many of their compounds, so one that has been made can seem unstable, most of all where that element is among its competing phases.", "A non-collinear magnetic order, of which none was calculated, may be lower.", "r²SCAN can give a metal moments that are too large, or that the real one lacks, and can choose the wrong order."], "values": {"is_altermagnet": false, "largest_spin_moment_within_a_sphere_μB": 2.1}, "structure": {"cell": {"a": 10.317, "b": 3.58, "c": 6.657, "beta": 125.09}, "sites": [["Sc", "2a", 0, 0, 0], ["Sc", "2a", 0.1275, 0, 0.56], ["Fe", "2a", 0.359, 0, 0.1916], ["Fe", "2a", 0.7629, 0, 0.3525], ["Ge", "2a", 0.4238, 0, 0.6184], ["Si", "2a", 0.707, 0, 0.9456], ["C", "2a", 0.5623, 0, 0.2775]], "relaxed_in": "r²SCAN", "starting_structure": "a calculated one from the Open Quantum Materials Database"}, "ground_state": {"method": "r²SCAN", "program": "dft", "energy_above_hull_meV_per_atom": 9, "magnetic_order": "antiferromagnetic"}, "notes_on_the_results": {"notes": ["In the calculated order, spins are parallel out to 3.58 Å, and opposed in all of the Fe1–Fe2 pairs at 3.66 Å and in all at 5.12 Å. An element's sites are numbered as they come in the structure. The real crystal's pattern can be another.", "It isn't an altermagnet, since a translation takes one spin's atoms to the other's, which makes the two spins' bands the same at every k-point. None of the orders that were searched is one."]}}